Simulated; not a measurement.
{"reaction": "SiF3(NiPr2) → SiF3(NHiPr) + propene", "what": "Loss of an alkene from NiPr2 in (diisopropylamino)trifluorosilane, in the gas", "ligands": {"NiPr2": "diisopropylamido", "NHiPr": "isopropylamido"}, "about": "Each species is calculated as one uncharged molecule in vacuum, in its lowest form found, whatever its form in a real solid, liquid or vapour. Molecules are chosen to fill series, and some have never been made.", "series": ["Loss of an alkene from X in SiF3X, in the gas", "Loss of an alkene from NiPr2 in Si(NiPr2)Z3, in the gas"], "method": {"program": "The DFT code, in Gaussian basis sets, with all electrons and scalar relativity (X2C).", "structures": "Shapes, conformers and spins were searched with the learned potential OrbMol-v2. The lowest few of each spin were then relaxed in PBE0-D3(BJ), which also gave the harmonic vibrations. That used x2c-TZVPPall on C and H, and the energies' basis on other atoms.", "energies": "Single points on those structures, each with a search for lower electronic states, in x2c-TZVPPall (quadruple zeta from K on) with added diffuse functions, and with no counterpoise correction. Open shells are unrestricted, and so is a singlet where that lowers it. Each species has the spin that is lowest in ωB97M-V, which is the main method. ωB97M(2) is a double hybrid.", "CCSD(T)": "On restricted Hartree–Fock orbitals, in x2c-TZVPPall, plus MP2's change on going to x2c-QZVPPall with added diffuse functions. Hf to Hg instead have cc-pwCVTZ-PP and cc-pwCVQZ-PP, with core potentials. The valence is correlated, with any shells just under it, and the rest is frozen. It isn't extrapolated to a complete basis.", "thermal_terms": "An ideal gas at 1 bar, of rigid rotors with PBE0-D3(BJ)'s unscaled harmonic vibrations. The entropy of modes under about 100 cm⁻¹ is damped by Grimme's formula. Only one conformer counts, so entropies and free energies of floppy molecules are rough. All the methods share these terms, and the spin–orbit shift.", "charges_and_bond_orders": "Intrinsic charges and spin populations come from the DFT code's own form of intrinsic atomic orbitals, and bond orders are Wiberg–Mayer indices in similar orbitals.", "spin_orbit_coupling": "Only degenerate radicals' first-order lowering is counted, from their PBE0 orbitals, or for a free atom from the DFT code's built-in PBE atom."}, "check_against_measurements": "This kind of step is unchecked, as the check had no such case. On 16 measured enthalpies of reductive elimination (of H2, CH4, SiH4 or a halogen, mostly from groups 13 and 14), ωB97M-V is off by a mean of 11 kJ/mol (3.7%), and passes the marks that were set beforehand.", "check_of_the_search": "Of 139 random reactions that were searched again, with 2.5 times the effort and other random starts, 0 of 263 species and 2 of 32 saddles came out over 4 kJ/mol lower. The largest fall in a barrier was 41 kJ/mol (13%). The reaction enthalpies moved by a mean of 0.1 kJ/mol (0.04%). That leaves out 1 whose repeat hadn't ended.", "products_less_reactants": {"enthalpy_at_298_K_kJ_per_mol": {"ωB97M-V": 65.3, "PBE0-D3(BJ)": 72.0, "r²SCAN-D4": 64.7, "ωB97M(2)": 66.3, "CCSD(T)": 62.1}, "agreement": "The 5 values agree on its sign. They span 10 kJ/mol, or 15% of ωB97M-V's.", "its_parts_kJ_per_mol": {"ωB97M-V electronic energy": 76.0, "spin–orbit shift": 0.0, "PBE0-D3(BJ) zero-point energy": -13.8, "heating to 298 K": 3.1}, "PBE0-D3(BJ)_entropy_at_298_K_J_per_mol_K": 197, "ωB97M-V_Gibbs_energy_at_1_bar_kJ_per_mol": {"298 K": 6, "500 K": -34, "700 K": -74}, "D3(BJ)_dispersion's_part_of_PBE0's_value_kJ_per_mol": 20.9}, "barrier": {"path": "One step, in the reactant's spin, in which a hydrogen moves from the alkyl group's second carbon to the ligand's donor atom, whose bond to that group breaks. No other mechanism was searched, and one may be faster.", "search": "It's the lowest found in 24 tries with the learned potential OrbMol-v2, refined in PBE0-D3(BJ). Only the potential's own saddle, which lies close by, was followed downhill to both sides.", "check_against_measurements": "This kind of step is unchecked, as the check had no such case. A check on 9 measured activation energies (of β-hydride elimination from alkyls of B, Al and Ga, and of the decay of SiH4, Si2H6 and GeH4) missed its marks, as only 5 gave a saddle in PBE0. With ωB97M-V added for such saddles, 9 of the same cases give one, and ωB97M-V is off by a mean of 10 kJ/mol (6.3%), and most on Si2H6, whose saddle lies under its products. Its changes between like molecules are 83% off, and too few are clear for a verdict.", "from_the_separate_reactants_to_the_saddle_without_tunnelling": {"enthalpy_at_298_K_kJ_per_mol": {"ωB97M-V": 291.1, "PBE0-D3(BJ)": 278.5, "r²SCAN-D4": 258.1, "ωB97M(2)": 293.4, "CCSD(T)": 293.9}, "agreement": "The 5 values agree on its sign. They span 36 kJ/mol, or 12% of ωB97M-V's.", "its_parts_kJ_per_mol": {"ωB97M-V electronic energy": 313.4, "spin–orbit shift": 0.0, "PBE0-D3(BJ) zero-point energy": -23.2, "heating to 298 K": 0.9}, "PBE0-D3(BJ)_entropy_at_298_K_J_per_mol_K": 6, "ωB97M-V_Gibbs_energy_at_1_bar_kJ_per_mol": {"298 K": 289, "500 K": 289, "700 K": 288}, "D3(BJ)_dispersion's_part_of_PBE0's_value_kJ_per_mol": 0.5}, "saddle_in_PBE0-D3(BJ)": {"imaginary_wavenumber_cm⁻¹": 1794, "breaking": [{"bond": "C–H", "length_Å": 1.297, "order": 0.48}, {"bond": "N–C", "length_Å": 2.202, "order": 0.37}], "forming": [{"bond": "N–H", "length_Å": 1.466, "order": 0.3}], "moving_hydrogen's_intrinsic_charge_e": 0.3, "centre's_intrinsic_charge_e": 1.93, "atoms_Å": "Si 0.000 0.000 0.000; F 0.440 0.656 -1.379; F -1.268 -0.885 -0.357; F -0.541 1.206 0.876; C 1.051 -3.573 0.706; C 1.611 -2.859 -0.372; C 0.956 -2.744 -1.691; N 1.150 -0.987 0.692; C 2.346 -0.560 1.388; C 3.250 0.309 0.524; C 2.025 0.129 2.709; H 1.723 -4.010 1.435; H 0.801 -2.357 1.082; H 0.120 -4.100 0.531; H 2.659 -2.582 -0.323; H -0.130 -2.768 -1.606; H 1.266 -1.858 -2.241; H 1.259 -3.626 -2.271; H 2.908 -1.476 1.639; H 4.190 0.526 1.036; H 3.480 -0.181 -0.424; H 2.764 1.262 0.295; H 1.386 -0.504 3.326; H 2.942 0.342 3.264; H 1.502 1.073 2.538"}}, "rates": {"method": "Transition-state theory for this one path, with no tunnelling or recrossing. It's capped where the step or its reverse would outrun the collisions of hard spheres 5 Å across. It's the forward rate alone, in the high-pressure limit, so a small molecule at a reactor's pressure can be far slower, and a surface far faster. The rates aren't checked against measurements, and an error of 10 kJ/mol changes one 8-fold at 300 °C. The methods share their entropies, whose error can be tenfold too, and isn't in the spread.", "200 °C": {"log10_of_the_rate_per_s": {"ωB97M-V": -18.9, "PBE0-D3(BJ)": -17.5, "r²SCAN-D4": -15.2, "ωB97M(2)": -19.1, "CCSD(T)": -19.2}, "spread_across_methods_in_powers_of_ten": 3.9, "in_ωB97M-V": {"set_by": "the saddle", "ΔH_kJ_per_mol": 292, "log10_of_the_prefactor_of_exp(−ΔH/RT)_per_s": 13.4}}, "300 °C": {"log10_of_the_rate_per_s": {"ωB97M-V": -13.2, "PBE0-D3(BJ)": -12.0, "r²SCAN-D4": -10.2, "ωB97M(2)": -13.4, "CCSD(T)": -13.4}, "spread_across_methods_in_powers_of_ten": 3.3, "in_ωB97M-V": {"set_by": "the saddle", "ΔH_kJ_per_mol": 292, "log10_of_the_prefactor_of_exp(−ΔH/RT)_per_s": 13.5}}, "400 °C": {"log10_of_the_rate_per_s": {"ωB97M-V": -9.2, "PBE0-D3(BJ)": -8.2, "r²SCAN-D4": -6.6, "ωB97M(2)": -9.4, "CCSD(T)": -9.4}, "spread_across_methods_in_powers_of_ten": 2.8, "in_ωB97M-V": {"set_by": "the saddle", "ΔH_kJ_per_mol": 293, "log10_of_the_prefactor_of_exp(−ΔH/RT)_per_s": 13.5}}}, "species": [{"species": "SiF3(NiPr2)", "name": "(diisopropylamino)trifluorosilane", "formula": "C6H14F3NSi", "spin": "singlet", "starts_relaxed": {"by the learned potential": 32, "by DFT, until clearly higher": 3}, "in_PBE0-D3(BJ)": {"bonds_to_the_centre": [{"ligand": "F", "count": 3, "distances_Å": {"Si–F": 1.579}, "bond_order": 0.68, "relaxed_force_constant_N_per_m": 562, "ligand's_intrinsic_charge_e": -0.55}, {"ligand": "NiPr2", "count": 1, "distances_Å": {"Si–N": 1.673}, "bond_order": 0.91, "relaxed_force_constant_N_per_m": 515, "ligand's_intrinsic_charge_e": -0.31}], "angles_degrees": {"F–Si–F": [105, 109], "F–Si–N": [111, 112, 115]}, "centre's_charge_e": {"intrinsic": 1.96, "Bader": 3.29}, "dipole_moment_D": 3.24, "highest_filled_level_eV": -7.07, "orbital_gap_eV": 6.77, "zero_point_energy_kJ_per_mol": 540.0, "entropy_at_298_K_J_per_mol_K": 481, "strongest_harmonic_infrared_bands_[cm⁻¹,km/mol]": [[945, 162], [971, 159], [1064, 100], [1221, 126], [1246, 90]], "atoms_Å": "Si 0.000 0.000 0.000; F -0.217 -0.197 -1.552; F -1.441 -0.181 0.631; F 0.389 1.507 0.265; C 2.594 -2.782 -0.485; C 1.210 -2.415 0.029; C 0.681 -3.443 1.022; N 1.173 -1.049 0.570; C 2.024 -0.757 1.731; C 3.156 0.197 1.379; C 1.217 -0.257 2.920; H 2.930 -2.063 -1.233; H 3.329 -2.807 0.322; H 2.576 -3.773 -0.942; H 0.538 -2.422 -0.834; H 1.315 -3.507 1.910; H -0.329 -3.187 1.343; H 0.657 -4.434 0.566; H 2.473 -1.709 2.023; H 3.824 0.332 2.232; H 3.740 -0.187 0.542; H 2.764 1.176 1.098; H 0.431 -0.966 3.184; H 1.862 -0.115 3.789; H 0.749 0.708 2.704"}}, {"species": "SiF3(NHiPr)", "name": "trifluoro(isopropylamino)silane", "formula": "C3H8F3NSi", "spin": "singlet", "starts_relaxed": {"by the learned potential": 24, "by DFT, until clearly higher": 3}, "in_PBE0-D3(BJ)": {"bonds_to_the_centre": [{"ligand": "F", "count": 3, "distances_Å": {"Si–F": 1.578}, "bond_order": 0.67, "relaxed_force_constant_N_per_m": 568, "ligand's_intrinsic_charge_e": -0.56}, {"ligand": "NHiPr", "count": 1, "distances_Å": {"Si–N": 1.667}, "bond_order": 0.92, "relaxed_force_constant_N_per_m": 530, "ligand's_intrinsic_charge_e": -0.33}], "angles_degrees": {"F–Si–F": [104, 107, 109], "F–Si–N": [109, 112, 115]}, "centre's_charge_e": {"intrinsic": 1.99, "Bader": 3.29}, "dipole_moment_D": 3.13, "highest_filled_level_eV": -7.74, "orbital_gap_eV": 7.37, "zero_point_energy_kJ_per_mol": 316.9, "entropy_at_298_K_J_per_mol_K": 414, "strongest_harmonic_infrared_bands_[cm⁻¹,km/mol]": [[940, 93], [954, 190], [982, 166], [1077, 112], [1449, 102]], "atoms_Å": "Si 0.000 0.000 0.000; F -0.367 0.909 -1.236; F -1.393 -0.315 0.677; F 0.591 -1.367 -0.512; C 2.244 2.878 1.341; C 0.986 2.064 1.588; C 0.647 1.982 3.068; N 1.115 0.736 0.997; H 2.144 3.885 1.752; H 3.103 2.404 1.824; H 2.453 2.955 0.274; H 0.155 2.558 1.072; H 0.516 2.978 3.495; H -0.270 1.413 3.226; H 1.454 1.486 3.615; H 1.885 0.193 1.354"}}, {"species": "propene", "name": "propene", "formula": "C3H6", "smiles": "C=CC", "spin": "singlet"}], "run_times": ["search over shapes, conformers and spins, with the learned potential OrbMol-v2, 3 runs (9 to 25 atoms): 18 to 106 s each on 4 vCPUs (AMD EPYC).", "PBE0-D3(BJ) relaxations and vibrations, in the DFT code, 2 runs (16 to 25 atoms): 102 to 288 s each on 8 vCPUs (AMD EPYC).", "single points in four functionals, with PBE0's charges and bond orders, in the DFT code, 3 runs (16 to 25 atoms): 96 to 226 s each on 8 vCPUs (AMD EPYC).", "PBE0-D3(BJ) relaxations and vibrations, in the DFT code (9 atoms): 12 s on 4 vCPUs (AMD EPYC).", "single points in four functionals, with PBE0's charges and bond orders, in the DFT code (9 atoms): 27 s on 4 vCPUs (AMD EPYC).", "CCSD(T) in a triple-zeta basis, and MP2 in a quadruple-zeta one, in the DFT code, 2 runs (25 atoms): 40 s each on one H200.", "CCSD(T) in a triple-zeta basis, and MP2 in a quadruple-zeta one, in the DFT code (16 atoms): 187 s on 16 vCPUs (AMD EPYC).", "CCSD(T) in a triple-zeta basis, and MP2 in a quadruple-zeta one, in the DFT code (9 atoms): 7 s on 8 vCPUs (AMD EPYC).", "search for the saddle point, with the learned potential OrbMol-v2 (25 atoms): 638 s on 4 vCPUs (AMD EPYC).", "PBE0-D3(BJ) saddle search and vibrations, in the DFT code (25 atoms): 173 s on 8 vCPUs (AMD EPYC)."]}